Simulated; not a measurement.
{"formula": "DyTa7O19", "space_group": "P-6c2", "property": "band gap", "method": {"name": "HSE06, without phonons or spin–orbit coupling, but for the values that name the coupling", "program": "our DFT code"}, "notes": ["Real 4f levels can lie within the gap, and absorb light below it.", "The remaining notes are on the crystal's structure and ground state.", "Dy is calculated as trivalent, with its 4f electrons held in the core, so their moment and levels are left out. Its PAW file is pslibrary's, regenerated with an added f projector that was set by agreement with VASP.", "The ground state's values with spin–orbit coupling are our DFT code's without it, plus the changes that VASP finds in r²SCAN, since our DFT code can't add it with our PAW files that hold 4f electrons in the core."], "caution": "The crystal's structure or ground state is in some doubt; see the notes after the results.", "structure": {"cell": {"a": 6.21, "c": 19.89}, "sites": [["Dy", "2a", 0, 0, 0], ["Ta", "2c", "1/3", "2/3", 0], ["Ta", "12l", 0.0268, 0.3333, 0.1557], ["O", "4g", 0, 0, 0.1309], ["O", "4h", "1/3", "2/3", 0.1663], ["O", "6k", 0.0448, 0.2897, 0.25], ["O", "12l", 0.0963, 0.3776, 0.0558], ["O", "12l", 0.4204, 0.0869, 0.6533]], "relaxed_in": "r²SCAN", "starting_structure": "a calculated one from the Materials Project"}, "values": {"band_gap_eV": 4.84, "gap_type": "direct", "valence_top_at": "K", "conduction_bottom_at": "K", "least_direct_gap_eV": 4.84, "band_gap_with_spin_orbit_eV": 4.64, "least_direct_gap_with_spin_orbit_eV": 4.71}, "ground_state": {"method": "r²SCAN", "program": "our DFT code", "energy_above_hull_meV_per_atom": 0, "band_gap_eV": 3.8, "band_gap_with_spin_orbit_eV": 3.6, "magnetic_order_without_4f_moments": "none"}, "notes_on_the_results": {"notes": ["The valence bands are as high at Γ, to within 0.01 eV.", "The gap with spin–orbit coupling is HSE06's, less the 0.20 eV that the coupling takes from the gap in VASP's r²SCAN on this structure. That is only an estimate, and may be too wide, since VASP's band edges weren't searched for. The least direct gap with it is estimated in the same way. The coupling can't be added in our DFT code, since our PAW files with 4f electrons in the core are only scalar-relativistic.", "The remaining notes are on the crystal's structure and ground state.", "The ground state's band edges weren't searched for again with spin–orbit coupling, so its gap with that may be too wide."], "on_the_method": {"known_error": "In our tests on 35 oxides of early transition metals to which it gave over 4 eV, HSE06's gap was always wider than the measured one, mostly an edge of absorption, by 1.0 eV on average."}}, "run_times": {"this_property": ["Our DFT code, HSE06 single point with band energies (54 atoms, 9 k-points, bands at 4 k-points): 5.3 min on 16 vCPUs (AMD EPYC)."]}}